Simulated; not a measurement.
{"formula": "C2H3AgN4", "space_group": "C2/c", "property": "refractive index and optical absorption", "method": {"name": "r²SCAN+rVV10 by independent particles, moved to HSE06's gap, without excitons, local fields, phonons or spin–orbit coupling", "program": "dft", "known_error": "In our tests on 54 crystals with direct gaps over 1.2 eV, it missed the refractive index measured below the gap by 3% on average, while Abbe numbers were about a quarter too high, and absorption near the edge was often only half the measured."}, "notes": ["Local fields, which are strong in a molecule or a molecular ion, would lower the index most along its bonds, and can halve the birefringence.", "Coordinates of k are in the reciprocal axes of the conventional cell.", "The remaining notes are on the crystal's structure and ground state.", "Another structure of this formula may hold other molecules, as an isomer does, and then isn't a form of the same compound.", "The gap in r²SCAN+rVV10 is typically 20 to 30% too narrow, by our tests."], "caution": "The crystal's structure or ground state is in some doubt; see the notes after the results.", "values": {"refractive_index_at_long_wavelengths": 1.81, "electronic_permittivity": 3.29, "refractive_index_at_589_nm": 1.84, "refractive_index_at_589_nm_by_polarisation": {"at 38° from a": 1.67, "along b": 1.91, "at 45° from c": 1.93}, "birefringence_at_long_wavelengths": 0.252, "birefringence_at_589_nm": 0.265, "abbe_number": 38, "onset_of_direct_absorption_at_1_per_μm_eV": 5.17, "onset_above_band_gap_eV": 0.28, "onset_of_direct_absorption_at_10_per_μm_eV": 5.59, "direct_absorption_at_589_nm_per_μm": 0, "efficiency_of_an_ideal_solar_cell_0.5_μm_thick_by_direct_absorption_percent": 0.0}, "structure": {"cell": {"a": 9.463, "b": 11.384, "c": 7.483, "beta": 96.68}, "sites": [["Ag", "8f", 0.1222, 0.1191, 0.1268], ["C", "8f", 0.0681, 0.3727, 0.5467], ["C", "8f", 0.1227, 0.2594, 0.6218], ["N", "8f", 0.0737, 0.1545, 0.565], ["N", "8f", 0.1475, 0.0759, 0.6723], ["N", "8f", 0.2249, 0.246, 0.7596], ["N", "8f", 0.2376, 0.1299, 0.7894], ["H", "8f", 0.0404, 0.3871, 0.9216], ["H", "8f", 0.0633, 0.3726, 0.4004], ["H", "8f", 0.1356, 0.4451, 0.6007]], "relaxed_in": "r²SCAN+rVV10", "starting_structure": "a measured one from the Crystallography Open Database"}, "ground_state": {"method": "r²SCAN+rVV10", "program": "dft", "energy_above_hull_meV_per_atom": 287, "magnetic_order": "none"}, "notes_on_the_results": {"notes": ["Every transition is moved up by 1.34 eV, which makes the least direct gap 4.89 eV, as in HSE06. That is also its band gap.", "The transition across r²SCAN+rVV10's least direct gap, at the zone-boundary point k = (0, 1, 0), is forbidden or nearly so: its Kane energy 2|p|²/m is under 0.01 eV. The first transition at that point whose mean Kane energy is 1 eV or more lies 1.18 eV higher.", "Some polarisation reaches 1 per μm at 5.12 eV, and at 5.47 eV all of them do, a spread of 0.35 eV. The first polarisation lies at 8° from c and the last along b, 90° apart.", "Up to 12 eV, the mean ε₂, smoothed, has peaks of 3.3 at 7.0 eV, 3.0 at 8.0 eV, 3.1 at 9.3 eV and 2.6 at 11.3 eV.", "The onsets share the error of HSE06's gap. In our tests on crystals other than halides to which it gave 4 to 6 eV, HSE06 missed 14 measured band gaps by 0.4 eV on average, nearly always too narrow, and 28 edges of absorption by as much, either way.", "The remaining notes are on the crystal's structure and ground state.", "The crystal's strongest bonds, judged by their lengths, formed layers before its relaxation, and now form a three-dimensional network.", "Another structure of this formula, in space group C2/c too but with its atoms arranged differently, lies 73 meV per atom below the crystal."]}, "run_times": {"this_property": ["HSE06 single point with band energies (40 atoms, 18 k-points, bands at 6 k-points): 51 s on 16 vCPUs (AMD EPYC).", "r²SCAN+rVV10 single point with independent-particle optics, 2 runs (40 atoms, 45 k-points): 17 s (1 k-point for the optics, 61 empty bands) and 2.4 min (97 empty bands) on 16 vCPUs (AMD EPYC).", "Together these used 57 vCPU-minutes."]}}